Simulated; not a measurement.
{"formula": "La3CoGaS7", "space_group": "P6_3", "property": "effective masses", "method": {"name": "r²SCAN without spin–orbit coupling or phonons, as the bare bands' conductivity masses, averaged over each edge's carriers at 300 K", "program": "The DFT code and BoltzTraP2 26.3.1", "known_error": "We have no test on magnets or on bands as narrow as its electrons' and holes', whose masses depend strongly on the functional, and whose real carriers often hop as small polarons."}, "notes": ["A carrier's mass is the harmonic mean over directions.", "The distance to the next band is the least at one k-point, among the states within 0.1 eV of the edge.", "The masses are averaged over magnetic domains.", "The moments are held in their order, which a real crystal may have lost at 300 K. Another order, even of nearly the same energy, can halve or double a heavy mass.", "Values are capped at 50 mₑ. A heavier mass is only rough, and the interpolation's noise can make it far too light.", "The remaining notes are on the crystal's structure and ground state.", "r²SCAN can choose the wrong magnetic order, or give one to a crystal that really has none."], "caution": "Some of these results are doubtful; see the notes after them.", "structure": {"cell": {"a": 10.185, "c": 6.088}, "sites": [["La", "6c", 0.143, 0.3736, 0], ["Co", "2a", 0, 0, 0.2938], ["Ga", "2b", "1/3", "2/3", 0.4202], ["S", "2b", "1/3", "2/3", 0.7873], ["S", "6c", 0.0882, 0.2261, 0.553], ["S", "6c", 0.098, 0.5788, 0.2744]], "relaxed_in": "r²SCAN", "starting_structure": "a measured one from the Crystallography Open Database"}, "values": {"electron_mass_mₑ": 8.7, "electron_masses_by_direction_mₑ": {"in the ab plane": "over 50", "along c": 2.9}, "electron_density_of_states_mass_mₑ": 10, "effective_density_of_conduction_states_at_300_K_per_cm3": 8.2e+20, "distance_to_the_next_conduction_band_of_its_spin_eV": 0.0, "hole_mass_mₑ": 3.8, "hole_masses_by_direction_mₑ": {"in the ab plane": 9.2, "along c": 1.8}, "hole_density_of_states_mass_mₑ": 3.1, "effective_density_of_valence_states_at_300_K_per_cm3": 1.4e+20, "distance_to_the_next_valence_band_of_its_spin_eV": 0.0}, "ground_state": {"method": "r²SCAN", "program": "dft", "energy_above_hull_meV_per_atom": 3, "magnetic_order": "antiferromagnetic", "kind_of_order_is_decided_in_this_method": false}, "notes_on_the_results": {"notes": ["Electrons: 800 mₑ in the ab plane and 2.91 along c, with a harmonic mean of 8.66. Their density-of-states mass, with all bands and valleys, is 10.2 mₑ. Two bands of one spin meet at the edge.", "The gap of these bands, 1.08 eV, is well under HSE06's, 2.74, but HSE06 can overstate the gaps of such compounds, so either may be the nearer.", "The magnetic cell is twice as large as the crystal's primitive cell. That folds the bands, so the next band can be the same one, brought from another wavevector.", "The remaining notes are on the crystal's structure and ground state.", "The magnetic order is undecided, since the states that were compared may fill their orbitals differently.", "In its magnetic order, a distortion shifts atoms by up to 0.04 Å, which is averaged out in the structure that is given.", "Without a U, the gap in r²SCAN of a compound with moments on an open d shell can be several times too narrow."]}, "run_times": {"this_property": ["r²SCAN single point with band energies, 8 runs (48 atoms, 40 k-points, spin-polarised): from 82 s (bands at 1 k-point) to 11 min (bands at 161 k-points) on 16 vCPUs (AMD EPYC), summing to 56 min.", "BoltzTraP2, band interpolation and Boltzmann transport (48 atoms, 20 bands, 303 irreducible k-points): 5 s on 4 vCPUs (AMD EPYC).", "Together these used 15 vCPU-hours."]}}